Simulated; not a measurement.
{"fragment": "CH3CH(CH3)OH", "formula": "C3H8O", "covered_by": "cod*, 2 in the cell, or 1.3 a nm²", "abbreviations": {"cod": "1,5-cyclooctadiene, C8H12"}, "face": "Ru(0001)", "about": "Part of a network of reactions for the thermal atomic layer deposition of Ru on itself. The slab was cut from the crystal at rev-vdW-DF2's lattice (a = 2.711, c = 4.276 Å), and is 6.4 Å thick, with its lowest 50% of atoms held. In rev-vdW-DF2's tests of this slab with Cl, CO and an adatom, a finer k-mesh than the energies' moved an energy of adsorption by up to 0.01 eV (0.5%), a wider cell (where the site was the same) by 0.01 eV (0.6%), and more held layers by 0.07 eV (3.3%), where the percentages are of those energies' mean size.", "method": "Plane-wave PAW DFT in our DFT code. rev-vdW-DF2 made the structures and vibrations, from starts that learned potentials proposed, and r²SCAN+rVV10, optB88-vdW and RPBE are single points on those structures. optB88-vdW is close kin to rev-vdW-DF2, so their agreement shows little. RPBE has no dispersion, so it binds large fragments too weakly, to the slab and to each other. A star marks what is adsorbed. Energies are electronic, with no zero-point energy unless they say so. PET-MAD ran with D3 dispersion. The slab is Ru100, with its lowest 50 atoms held, in a cell of 1.59 nm² by 25 Å, with a dipole correction. Its k-mesh is 2×2 shifted for structures and 3×3 shifted for energies, which are extrapolated from a Gaussian smearing of 0.2 eV. Each energy had a search for lower electronic states. rev-vdW-DF2's also tested for a magnet, and the other methods have spin only where it found one. In a bond or a structure the slab's atoms are marked (s) and the layer's (l), and z is from the slab's highest atom under the layer alone. Atoms count as bonded within 1.22 times the sum of their covalent radii plus 0.1 Å, and hollows of different stacking aren't told apart. Wavenumbers are with the slab held still, so by the reduced mass the stretch of a bond to one of its atoms is too low, by up to about half where that atom is much the lighter. The layer is held still too, so the stretch of a heavy atom's bond to one of its light atoms can be several times too low. The layer's copies are spectators, and whatever the equation names is added to them. Every structure has that same count, which stay whole on the slab but are arranged anew, and its energy is taken against the layer alone, as its own search arranged it, which needn't be the lowest way. What is added can squeeze the spectators into the rest of a small cell, which can cost more than on a wide face at this coverage. Only a metal atom that is added, bare or in a complex, may bond to spectators, and not if one of its ligands is their like. Any other bond to one counts as another species, and so as another step. Whether such a layer would form, or last at a process's temperature, isn't tested here.", "the_layer_alone_in_rev-vdW-DF2": {"copies_by_their_bonds": {"C to 2 Ru (×4); H to 1 Ru (×4)": 1, "C to 1 Ru (×4); H to 1 Ru (×2)": 1}}, "known_errors": ["Against 9 binding energies of H, O and small molecules on Ru, Rh and Ir, derived from measurements, the mean absolute error was 0.33 eV (29% of the mean size) in rev-vdW-DF2, 0.49 (43%) in r²SCAN+rVV10, 0.33 (29%) in optB88-vdW and 0.29 (25%) in RPBE. In rev-vdW-DF2, all of them were too strong. RPBE's error is mostly that of NH₃ and two alkanes, which it binds too weakly or not at all. In rev-vdW-DF2, 7 differences between them of over 0.2 eV (0.61 on average) were 25% off, and 100% had the right sign. So rev-vdW-DF2 missed our pass mark (0.2 eV and 25%, with differences under 50% off and 85% right in sign). Trends between faces are barely tested. No measured case had a halogen, a precursor or a large ligand, or was on Mo or a compound.", "That check is of clean faces. Among spectators only two values were checked, water's binding among O on Ru and CO's barrier to burning among O on Rh (with 0.44 of a layer, against the measured 0.5), and the mean absolute error was 0.18 eV (20% of the mean size) in rev-vdW-DF2, 0.33 (37%) in r²SCAN+rVV10, 0.18 (21%) in optB88-vdW and 0.27 (30%) in RPBE. These are too few for a pass.", "A lower arrangement may exist. A fragment that is no step's reactant has seldom had such a start.", "Of 161 random states and tops on covered faces, a search twice as long from another seed found one lower by over 0.1 eV for 29 (18%), by 1.12 eV at most, and only a higher one for 25. It found one for 1 of the 2 that had none.", "In 14 random cases with no spin in the narrower cells, VASP's r²SCAN+rVV10 gave the saddles' heights over their two ends within 0.008 eV of this program's on average (1.0% of their mean size), and 0.04 eV at worst."], "search": "The learned potential PET-MAD relaxed 73 starts, and then 32 changes to the lowest. Another learned potential relaxed the lowest again. DFT relaxed 4 of the proposed structures.", "reaction": "CH3CH(CH3)OH(g) → CH3CH(CH3)OH*", "its_energy_eV": {"covered": {"rev-vdW-DF2": -0.78, "r²SCAN+rVV10": -0.92, "optB88-vdW": -0.8, "RPBE": 0.19, "range": "1.11 eV, 165% of their mean size (0.14 eV without RPBE)", "signs": "differ, but only by RPBE's"}, "clean": {"rev-vdW-DF2": -0.91, "r²SCAN+rVV10": -1.1, "optB88-vdW": -0.97, "RPBE": -0.02}}, "rise_from_the_clean_face_eV": {"rev-vdW-DF2": 0.13, "r²SCAN+rVV10": 0.19, "optB88-vdW": 0.16, "RPBE": 0.21, "range": "0.08 eV, 46% of their mean size (0.06 eV without RPBE)", "signs": "agree"}, "in_rev-vdW-DF2": {"bonded": "O to 1 Ru", "bonded_on_the_clean_face": "O to 1 Ru", "bonds_to_the_slab_Å": {"O11–Ru(s)": [2.34]}, "own_bonds_Å": {"C1–C5": 1.52, "C5–C7": 1.51, "C5–O11": 1.46}, "bader_charge_e": -0.04, "bader_charges_e": {"C1": 0.02, "C5": 0.43, "C7": 0.02, "O11": -1.05}, "work_function_eV": {"the_layer_alone": 3.68, "with_it": 3.4}, "wavenumbers_cm-1": "31 43 74 105 113 174 226 264 360 407 483 534 783 890 907 924 1060 1086 1148 1208 1295 1328 1351 1361 1413 1420 1438 1444 2747 2885 2930 2968 2998 3006 3011 3359", "to_the_nearest_spectators_Å": ["O11–H(l) 2.51", "H8–H(l) 2.66"], "structure_Å": "C1 0.00 0.00 3.76; H2 -0.84 -0.08 4.46; H3 0.93 -0.19 4.30; H4 0.04 1.03 3.37; C5 -0.14 -0.99 2.62; H6 0.71 -0.86 1.91; C7 -0.19 -2.44 3.06; H8 -0.33 -3.10 2.18; H9 -1.01 -2.62 3.77; H10 0.77 -2.72 3.53; O11 -1.38 -0.73 1.89; H12 -1.47 0.25 1.77; Ru(s) -1.41 -0.92 -0.45; H(l) -3.28 -1.94 2.99; H(l) -1.13 -5.51 1.41"}, "notes": ["Some of the clean face's values are from a cell of another width."], "run_times": ["a search for a fragment's layers with the learned potential PET-MAD (260 atoms): 7,534 s on 16 vCPUs (AMD EPYC).", "anneals by molecular dynamics, and relaxations with a learned potential, and not DFT (140 atoms): 61 s on one shared H100.", "relaxations with a learned potential, and not DFT, 2 runs (140 to 152 atoms): 1 to 3 s each on one shared H100.", "rev-vdW-DF2 relaxation of a slab in our DFT code, 9 runs (140 to 152 atoms): 175 to 545 s each on 16 vCPUs (AMD EPYC, Intel Xeon).", "rev-vdW-DF2 single point on a slab in our DFT code, with a search for lower electronic states, 4 runs (140 to 152 atoms): 154 to 1,300 s each on 16 vCPUs (AMD EPYC, Intel Xeon).", "a search for a fragment's poses with the learned potential PET-MAD (112 atoms): 652 s on 16 vCPUs (Intel Xeon).", "a search for a fragment's poses among spectators with the learned potential PET-MAD (152 atoms): 746 s on 16 vCPUs (AMD EPYC).", "r²SCAN+rVV10 single point on a slab in our DFT code, with a search for lower electronic states, 2 runs (140 to 152 atoms): 619 to 1,319 s each on 16 vCPUs (AMD EPYC, Intel Xeon).", "optB88-vdW single point on a slab in our DFT code, with a search for lower electronic states, 2 runs (140 to 152 atoms): 165 to 253 s each on 16 vCPUs (AMD EPYC, Intel Xeon).", "RPBE single point on a slab in our DFT code, with a search for lower electronic states, 2 runs (140 to 152 atoms): 106 to 243 s each on 16 vCPUs (AMD EPYC, Intel Xeon).", "rev-vdW-DF2 force constants of an adsorbate by finite differences in our DFT code, 2 runs (152 atoms): 1,723 to 2,016 s each on 16 vCPUs (AMD EPYC)."]}